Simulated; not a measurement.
{"formula": "Ti6Pt5Zn", "space_group": "C2/m", "property": "electric field gradients and quadrupole couplings", "method": {"name": "r²SCAN", "program": "dft", "known_error": "These runs use the DFT code's usual PAW data, as the ground state did."}, "notes": ["The gradients are for atoms at rest. Vzz is the tensor's principal value of largest size. A coupling is the size of eQVzz/h, for the isotope's tabulated quadrupole moment Q (Stone, IAEA, INDC(NDS)-0833, 2021). A site's number counts its element's sites in the structure's order.", "Spin–orbit coupling is left out, which can move the gradients at and beside Pt. In our tests it moved some heavy elements' by next to nothing, and Bi's in Bi₂Se₃ by over half.", "The gradients are those of the magnetic state, whose order, uneven filling of the orbitals or slight distortion can give a site a gradient or an asymmetry that the structure's symmetry forbids. Where it makes a site's atoms differ, the largest is given. An NQR line leaves out the hyperfine field of that order, which would split it.", "The remaining notes are on the crystal's structure and ground state.", "r²SCAN can give a metal moments that are too large, or that the real one lacks, and can choose the wrong order."], "caution": "Some of these results are doubtful; see the notes after them.", "structure": {"cell": {"a": 13.692, "b": 5.615, "c": 4.798, "beta": 91.35}, "sites": [["Ti", "4g", 0, 0.2482, 0], ["Ti", "8j", 0.1687, 0.2493, 0.6664], ["Pt", "2c", 0, 0, 0.5], ["Pt", "4i", 0.1648, 0, 0.168], ["Pt", "4i", 0.3364, 0, 0.8371], ["Zn", "2d", 0, 0.5, 0.5]], "relaxed_in": "r²SCAN", "starting_structure": "a calculated one from the Alexandria database"}, "values": {"sites": {"Ti1": {"Vzz_1e21_V_per_m2": 1.57, "asymmetry": 0.35, "isotope": "49Ti", "quadrupole_coupling_size_MHz": 9.36, "highest_NQR_line_MHz": 1.98}, "Ti2": {"Vzz_1e21_V_per_m2": 1.21, "asymmetry": 0.14, "isotope": "49Ti", "quadrupole_coupling_size_MHz": 7.25, "highest_NQR_line_MHz": 1.55}, "Pt1": {"Vzz_1e21_V_per_m2": -13.6, "asymmetry": 0.3, "Vzz_axis": "at 46° to its shortest bond (to Ti)"}, "Pt2": {"Vzz_1e21_V_per_m2": -8.59, "asymmetry": 0.34, "Vzz_axis": "at 48° to its shortest bond (to Ti)"}, "Pt3": {"Vzz_1e21_V_per_m2": -11.6, "asymmetry": 0.19, "Vzz_axis": "at 44° to its shortest bond (to Ti)"}, "Zn": {"Vzz_1e21_V_per_m2": -2.92, "asymmetry": 0.41, "isotope": "67Zn", "quadrupole_coupling_size_MHz": 8.62, "highest_NQR_line_MHz": 2.5}}}, "ground_state": {"method": "r²SCAN", "program": "dft", "energy_above_hull_meV_per_atom": 36, "magnetic_order": "antiferromagnetic"}, "notes_on_the_results": {"notes": ["By Löwdin's projections in the DFT code, Pt1's d orbitals hold 8.97 electrons, and dxy + dx²−y² − (dxz + dyz)/2 − dz² is +0.01, with z along the axis of Vzz; Pt2's d orbitals hold 8.91 electrons, and dxy + dx²−y² − (dxz + dyz)/2 − dz² is −0.01, with z along the axis of Vzz; Pt3's d orbitals hold 8.93 electrons, and dxy + dx²−y² − (dxz + dyz)/2 − dz² is 0.00, with z along the axis of Vzz. These counts move charge from anions to cations, so they compare only between sites with like neighbours, and to about 0.03 electron. A positive imbalance makes Vzz more positive, but uneven p orbitals, which aren't counted, often outweigh it.", "The gradient at Pt1, Pt2 and Pt3 is what is left of large parts that cancel.", "At Ti1, Ti2 and Zn, a coarser mesh of k-points may change the gradient by up to a quarter, or by 0.04 × 10²¹ V/m² where it is small.", "We haven't compared a gradient at Pt1, Pt2 and Pt3 with measurement, so the known error doesn't cover it."]}, "run_times": {"this_property": ["r²SCAN single point with electric field gradients (24 atoms, 540 k-points, spin-polarised): 9.0 min on 16 vCPUs (Intel Xeon).", "r²SCAN single point with electric field gradients on a coarser k-mesh as a check (24 atoms, 270 k-points, spin-polarised): 5.3 min on 16 vCPUs (Intel Xeon).", "r²SCAN single point (24 atoms, 288 k-points, spin-polarised): 83 s on 16 vCPUs (AMD EPYC).", "Together these used 4.2 vCPU-hours."]}}